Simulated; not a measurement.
{"formula": "SrS2", "space_group": "C2/c", "property": "refractive index and optical absorption", "method": {"name": "r²SCAN+rVV10 by independent particles, moved to HSE06's gap, without excitons, local fields, phonons or spin–orbit coupling", "program": "dft", "known_error": "In our tests on 54 crystals with direct gaps over 1.2 eV, it missed the refractive index measured below the gap by 3% on average, while Abbe numbers were about a quarter too high, and absorption near the edge was often only half the measured."}, "notes": ["Local fields, which are strong in a molecule or a molecular ion, would lower the index most along its bonds, and can halve the birefringence.", "The onsets share the error of HSE06's gap. In our tests on 150 semiconductors to which it gave 1 to 4 eV, HSE06 missed the measured gap by 0.3 eV on average, and was up to about 1 eV too narrow in ionic ones.", "Coordinates of k are in the reciprocal axes of the conventional cell.", "The remaining notes are on the crystal's structure and ground state.", "The gap in r²SCAN+rVV10 is typically 20 to 30% too narrow, by our tests."], "caution": "The crystal's structure or ground state is in some doubt; see the notes after the results.", "values": {"refractive_index_at_long_wavelengths": 2.23, "electronic_permittivity": 4.97, "refractive_index_at_589_nm": 2.35, "refractive_index_at_589_nm_by_polarisation": {"perpendicular to the ab plane": 2.06, "along b": 2.25, "along a": 2.7}, "birefringence_at_long_wavelengths": 0.51, "birefringence_at_589_nm": 0.638, "abbe_number": null, "onset_of_direct_absorption_at_1_per_μm_eV": 3.02, "onset_above_band_gap_eV": 0.53, "onset_of_direct_absorption_at_10_per_μm_eV": 3.28, "direct_absorption_at_589_nm_per_μm": 0, "efficiency_of_an_ideal_solar_cell_0.5_μm_thick_by_direct_absorption_percent": 5.6}, "structure": {"cell": {"a": 9.04, "b": 4.529, "c": 8.411, "beta": 118.46}, "sites": [["Sr", "4e", 0, 0.1357, 0.25], ["S", "8f", 0.1605, 0.3641, 0.0247]], "relaxed_in": "r²SCAN+rVV10", "starting_structure": "a calculated one from the Alexandria database"}, "ground_state": {"method": "r²SCAN+rVV10", "program": "dft", "energy_above_hull_meV_per_atom": 18, "magnetic_order": "none"}, "notes_on_the_results": {"notes": ["Every transition is moved up by 0.77 eV, which makes the least direct gap 2.51 eV, as in HSE06. The band gap in HSE06 is 2.48 eV, and without phonons nothing is absorbed between the two.", "The transition across r²SCAN+rVV10's least direct gap, at the zone-boundary point k = (0.5, 0.5, −0.5), is weak: its Kane energy 2|p|²/m is 0.03 eV, as a mean over polarisations. The first transition at that point whose mean Kane energy is 1 eV or more lies 0.96 eV higher.", "Direct absorption that is under 1 per μm, but can still matter in a thick piece, begins at the least direct gap of 2.51 eV.", "Some polarisation reaches 1 per μm at 2.82 eV, and at 3.13 eV all of them do, a spread of 0.31 eV. The first polarisation lies perpendicular to the ab plane and the last at 48° from c, 21° apart.", "Up to 10 eV, the mean ε₂, smoothed by 0.1 eV, has peaks of 3.6 at 3.4 eV and 8.1 at 5.6 eV.", "The mean index rises by 0.1228 from 656 to 486 nm, for an Abbe number of 11.0, which doesn't count, since the crystal absorbs at or near those wavelengths.", "Sunlight (AM1.5G) offers 6.4 mA/cm² above the band gap of 2.48 eV, of which a film 500 nm thick on a mirror, with no reflection at its front, absorbs 2.8. With only the radiative loss of a perfect absorber with that gap, a film's efficiency would be 5.6%.", "The remaining notes are on the crystal's structure and ground state.", "Another structure of this formula, a measured one (COD 2107167) in space group I4/mcm, lies 14 meV per atom below the crystal."]}, "run_times": {"this_property": ["HSE06 single point with band energies, 2 runs (6 atoms, 60 k-points): 9 s (bands at 1 k-point) and 11 s (bands at 4 k-points) on 16 vCPUs (AMD EPYC).", "r²SCAN+rVV10 single point with independent-particle optics (6 atoms, 108 k-points, 54-point k-mesh for the optics, 61 bands, k·p interpolation between the k-points): 37 s on 4 vCPUs (AMD EPYC).", "r²SCAN+rVV10 single point with independent-particle optics (6 atoms, 108 k-points, 1 k-point for the optics, 22 empty bands): 13 s on 4 vCPUs (AMD EPYC).", "Together these used 8.7 vCPU-minutes."]}}